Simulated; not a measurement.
{"reaction": "[Hg(H₂O)₆]²⁺ + C₂H₇NO ⇌ [Hg(C₂H₇NO)(H₂O)₃]²⁺ + 3 H₂O", "what": "Binding of C₂H₇NO, to give Hg(II) with 1 × ethanolamine, at a net charge of +2", "ligand": {"name": "ethanolamine", "as_a_neutral_molecule": "C₂H₇NO", "SMILES_without_its_movable_protons,_and_with_its_donors_numbered": "[NH2:1]CC[O-:2]"}, "about": "An equilibrium in water at 25 °C and infinite dilution, of the sort that decides what wet etches, cleans and polishes dissolve and keep in solution. A complex here has one central atom, and is given in its lowest form found, with whatever number of bound waters that has. Ions and ligands are crossed to fill series, so many of these species would really precipitate, polymerise or react further, or form too slowly to be seen, and none of that is considered.", "series": ["Binding of C₂H₇NO, to give M(II) with 1 × ethanolamine, at a net charge of +2", "Binding of L, with a charge of 0, to give Hg(II) with 1 × L, at a net charge of +2", "Binding of C₂H₇NO, to give Hg(II) with n × ethanolamine, at a net charge of +2"], "method": {"solvent": "There are two models of the water, both inside a continuum. The fuller one gives each solute 12 explicit outer waters, beyond any that are bound to its centre. The other has no outer waters. The continuum has no hydrogen bonds, and hydrates small or highly charged ions too weakly, so without outer waters a reaction that neutralises charge is often too favourable by many powers of ten.", "structures": "The learned potential OrbMol-v2, with a cheap continuum and corrections from DFT, searched the number of bound waters, the donors, the protons' places, the shape and the conformation. The lowest forms were then relaxed in B3LYP-D4 by PySCF, in C-PCM water with SMD's radii, with def2-SVP on H to F, def2-TZVP on heavier atoms (less the main groups' f functions), and diffuse functions on N, chalcogens and halogens. They were ranked by their free energy in ωB97M-V, the main method, less 8 kJ/mol for each bound water, which is our estimate of its gain from outer waters. The lowest was given outer waters, as were any close second and any likely form with one or two more bound waters, which may last only among outer ones. The lowest of those was then taken, by that method and the potential's vibrations, or by DFT's own where those were in doubt. It's used in every method. The model with no outer waters uses the form from which that cluster was begun, which needn't be its own lowest. Except under its clusters, a species is described below as it is with no outer waters.", "outer_waters": "The learned potential searched about 250 arrangements of the outer waters on that form, and B3LYP-D4 relaxed the whole of the likeliest cluster in which the solute keeps its protons and ligands. Its vibrations are from one-sided differences of DFT's forces, less the potential's estimate of their anharmonic error. A solute X has the chemical potential of X(H₂O)₁₂, less that of (H₂O)₁₂ at a twelfth of the liquid's concentration. One minimum so stands for the liquid's many arrangements. Bound waters may come off as it relaxes, which leaves more than 12 outer ones, and those further ones are subtracted at water's own chemical potential. The solute's conformation isn't searched again among the waters, so it may keep an inner hydrogen bond that they would really open. A free ligand, or an ion with only water's ligands, usually has the mean of two or three independent searches. Any CCSD(T) value with outer waters is ωB97M-V's, plus what CCSD(T) changes in the reaction without them, in which each proton is for this counted as H₃O⁺ less H₂O. There is none if a species has another form among the waters.", "free_energies": "All methods share the terms for nuclear motion: a rigid rotor with B3LYP-D4's unscaled harmonic vibrations, from differences of its forces, with Grimme's free-rotor entropy for modes under about 100 cm⁻¹. Small imaginary wavenumbers, which waters' nearly free turns often give, count as real. The terms include the spin's multiplicity and the symmetry number, which for a complex and its clusters is that of its donors on the nearest ideal polyhedron, halved if it's chiral and its ligand isn't. A linear complex has the whole molecule's, if that is larger. Other forms, conformers and orbital degeneracy aren't counted. Solutes are at 1 mol/L, and water is the pure liquid.", "energies": "Final energies are single points by PySCF, in the def2-TZVPD basis with density fitting, in SMD's continuum of water at 25 °C, with SMD18's radii for Br and I and at least 2 Å for each metal. Elements past Kr have def2's scalar-relativistic core potentials, and there is no other relativity, no spin–orbit coupling and no counterpoise correction. The second continuum is C-PCM, with 1.2 times the van der Waals radii (1.32 Å for H, and at least 2.4 Å for metals) and no surface tensions. The values in a vacuum are on the same structures. There most ions with two or more negative charges don't bind their last electrons, which only the basis holds in. CCSD(T) is a composite estimate of its basis limit in a vacuum, with ωB97M-V's solvation energy added: Hartree–Fock in quadruple zeta, MP2's correlation extrapolated from triple and quadruple zeta (both by PySCF), and Psi4's DLPNO-CCSD(T) less its local MP2 in triple zeta, with its normal cut-offs, but for a tight one on pairs and looser ones on triples. The bases are jun-cc-pV(n+d)Z for H, B to F and Al to Cl, cc-pwCVnZ for the d block, and aug-cc-pwCVnZ less its highest diffuse shell for the heavier p block, with core potentials from Cu on. The d block's outer cores and the heavier p block's d shells are correlated, and other cores are frozen. On 14 small reactions of ours, the local approximation was 0.014 eV (0.6% of their mean size) from canonical CCSD(T) on average, and at most 0.04 eV (3%), and bound every complex a little too weakly.", "water": "With outer waters, a water molecule's chemical potential is the step from (H₂O)₁₂ to (H₂O)₁₃, by the means of about 16 searches of each. Without them, it's that of one molecule in the continuum, at 55.34 mol/L.", "properties": "Charges, spins and Wiberg's bond orders are of ωB97M-V's orbitals in SMD, in intrinsic atomic orbitals that are built on the free atoms' Hartree–Fock orbitals. The frontier levels are that calculation's too, where the lowest empty one is often a diffuse state, and the dipole is about the centre of mass.", "tests": "Of 464 species that were searched again with twice the starts, 13 came out over 14 kJ/mol lower with outer waters, which is 2.5 powers of ten in a constant, and 13 as much higher. The largest fall was 25 kJ/mol. Of 925 searches of outer waters on ions that had several, 1 ended over 25 kJ/mol above their middle one, or the lower of two. Such a stray is left out, but wouldn't be noticed in a complex with a ligand, which nearly always has only one. In 189 reactions with no outer waters, ωB97M-V/def2-QZVPPD was 2.9 kJ/mol from the main method on average (4.2% of their free energies' mean size). In 189 reactions with no outer waters, ωB97M-V by Psi4 was 0.9 kJ/mol from the main method on average (1.3% of their free energies' mean size).", "runs": "The runs below include those on rival forms, whose warnings needn't apply to the forms that are used."}, "results": [{"model": "with 12 outer waters", "equation": "[Hg(H₂O)₆]²⁺ + C₂H₇NO ⇌ [Hg(C₂H₇NO)(H₂O)₃]²⁺ + 3 H₂O", "known_error": "Against 553 binding constants that were measured, or follow from measured constants, ωB97M-V's values with 12 outer waters were 2.5 powers of ten off on average (50% of their mean size), with a mean error of +1.8. The other methods' average misses were: PBE0-D3(BJ) 3.3, r²SCAN-D4 2.9, CCSD(T) 2.5 (on 131). Between like-charged cases that differ only in the ion or the ligand, the 2741 changes were off by 67% of their measured mean size, and 92% of the 1754 of a power of ten or more had the right sign. Within one oxidation state, the 2708 changes were off by 67% of their measured mean size, and 92% of the 1736 of a power of ten or more had the right sign. The check of ωB97M-V, whose marks were 2 powers of ten, 50% and 85%, was missed. For the 172 with a ligand that we class, like this one, as binding by two donors, the mean error was +2.3, with a standard deviation of 1.8. For the 78 with this case's charges, the mean error was +2.4, with a standard deviation of 1.8. For the 16 with this ion, the mean error was +0.4, with a standard deviation of 3.3. Too few have this ligand to give an error for those.", "scatter": "Independent searches of one solute's outer waters scatter by about 6 kJ/mol, which here is a standard deviation of about 1.4 in the value.", "log₁₀ K of binding": {"ωB97M-V": 8.5, "PBE0-D3(BJ)": 11.0, "r²SCAN-D4": 9.3, "CCSD(T)": 11.4}, "agreement": "The 4 methods agree in sign, and span 2.9, or 34% of ωB97M-V's value. They share the structures and the model of the water, whose errors aren't in that spread."}, {"model": "with no outer waters", "equation": "[Hg(H₂O)₆]²⁺ + C₂H₇NO ⇌ [Hg(C₂H₇NO)(H₂O)₃]²⁺ + 3 H₂O", "known_error": "Against 553 binding constants that were measured, or follow from measured constants, ωB97M-V's values with no outer waters were 9.3 powers of ten off on average (185% of their mean size), with a mean error of +9.3. The other methods' average misses were: PBE0-D3(BJ) 10.0, r²SCAN-D4 10.1, LC-ωPBE-D3(BJ) 10.4, CCSD(T) 9.1 (on 188). Between like-charged cases that differ only in the ion or the ligand, the 2741 changes were off by 121% of their measured mean size, and 93% of the 1754 of a power of ten or more had the right sign. Within one oxidation state, the 2708 changes were off by 120% of their measured mean size, and 93% of the 1736 of a power of ten or more had the right sign. The check of ωB97M-V, whose marks were 2 powers of ten, 50% and 85%, was missed. For the 172 with a ligand that we class, like this one, as binding by two donors, the mean error was +9.8, with a standard deviation of 4.6. For the 78 with this case's charges, the mean error was +4.3, with a standard deviation of 3.5. For the 16 with this ion, the mean error was +5.6, with a standard deviation of 5.1. Too few have this ligand to give an error for those.", "log₁₀ K of binding": {"ωB97M-V": 10.6, "PBE0-D3(BJ)": 12.1, "r²SCAN-D4": 10.5, "LC-ωPBE-D3(BJ)": 12.9, "CCSD(T)": 13.5}, "agreement": "The 5 methods agree in sign, and span 3.0, or 28% of ωB97M-V's value. They share the structures and the model of the water, whose errors aren't in that spread.", "in_another_continuum": {"ωB97M-V in C-PCM": 10.2}}], "free_energy's_parts_kJ_per_mol": {"ωB97M-V energy in a vacuum": -7.3, "ωB97M-V SMD solvation": -26.6, "B3LYP-D4 nuclear motion, with spin and symmetry": -26.9, "total with no outer waters": -60.8, "ωB97M-V change to the model with outer waters": 12.0, "total with 12 outer waters": -48.7}, "species": [{"species": "[Hg(H₂O)₆]²⁺", "spin": "singlet", "coordination_number": 6, "shape": "octahedral", "bonds_to_the_centre": [{"donor": "H₂O", "B3LYP-D4_lengths_Å": [2.402, 2.407, 2.409, 2.412, 2.415, 2.415], "ωB97M-V_bond_orders": [0.13, 0.12, 0.12, 0.12, 0.12, 0.12]}], "ωB97M-V_charges_e": {"Hg": 1.53, "H₂O, on average": 0.08}, "most_positive_proton": {"on": "O", "ωB97M-V_charge_e": 0.434, "B3LYP-D4_bond_length_Å": 0.972}, "ωB97M-V_levels_eV": {"highest filled": -11.367, "lowest empty": -0.404}, "ωB97M-V_dipole_D": 6.81, "ωB97M-V_SMD_solvation_energy_kJ_per_mol": -915.9, "CCSD_T1_diagnostic": 0.012, "B3LYP-D4_zero_point_energy_kJ_per_mol": 376.8, "B3LYP-D4_symmetric_stretch_of_the_bonds_to_the_centre_cm⁻¹": 297, "symmetry_number": 24, "searched": {"relaxations by the learned potential": 264, "constitutions ranked by DFT": 12, "forms that DFT began to relax": 9}, "other_forms": [{"form": "[Hg(H₂O)₇]²⁺", "spin": "singlet", "shape": "capped octahedral", "donors": {"H₂O": 7}, "free_energy_above_it_with_no_outer_waters_kJ_per_mol": {"ωB97M-V": 3.3, "PBE0-D3(BJ)": 9.0, "r²SCAN-D4": 0.2, "LC-ωPBE-D3(BJ)": 9.9}}, {"form": "[Hg(H₂O)₅]²⁺", "spin": "singlet", "shape": "trigonal bipyramidal", "donors": {"H₂O": 5}, "free_energy_above_it_with_no_outer_waters_kJ_per_mol": {"ωB97M-V": 6.7, "PBE0-D3(BJ)": 5.3, "r²SCAN-D4": 10.8, "LC-ωPBE-D3(BJ)": 2.3}}], "forms_compared_with_outer_waters": {"about": "Each is from its own search, and as DFT left it. Their free energies are by ωB97M-V and the learned potential's vibrations, and are unsure by about 10 kJ/mol. ", "forms": [{"form": "[Hg(H₂O)₆]²⁺", "spin": "singlet", "shape": "octahedral", "donors": {"H₂O": 6}, "free_energy_kJ_per_mol": 0}, {"form": "[Hg(H₂O)₇]²⁺", "spin": "singlet", "shape": "capped octahedral", "donors": {"H₂O": 7}, "free_energy_kJ_per_mol": 2}]}, "its_clusters_with_outer_waters": [{"hydrogen_bonds_given_to_the_outer_waters": 11, "hydrogen_bonds_taken_from_them": 4, "ωB97M-V_charge_on_them_e": 0.54, "B3LYP-D4_bonds_to_the_centre_Å": {"H₂O": [2.386, 2.406, 2.412, 2.422, 2.432, 2.455]}, "ωB97M-V_chemical_potential_less_that_with_no_outer_waters_kJ_per_mol": -19.4}, {"hydrogen_bonds_given_to_the_outer_waters": 11, "hydrogen_bonds_taken_from_them": 3, "ωB97M-V_charge_on_them_e": 0.63, "B3LYP-D4_bonds_to_the_centre_Å": {"H₂O": [2.362, 2.407, 2.408, 2.448, 2.449, 2.476]}, "ωB97M-V_chemical_potential_less_that_with_no_outer_waters_kJ_per_mol": -22.4}]}, {"species": "C₂H₇NO", "spin": "singlet", "the_ligands'_movable_protons_are_on": {"alcohol O": 1}, "most_positive_proton": {"on": "O", "ωB97M-V_charge_e": 0.397, "B3LYP-D4_bond_length_Å": 0.97}, "ωB97M-V_most_negative_donor's_charge_e": -0.72, "ωB97M-V_levels_eV": {"highest filled": -9.259, "lowest empty": 1.244}, "ωB97M-V_dipole_D": 1.69, "ωB97M-V_SMD_solvation_energy_kJ_per_mol": -39.8, "CCSD_T1_diagnostic": 0.0097, "B3LYP-D4_zero_point_energy_kJ_per_mol": 255.5, "symmetry_number": 1, "searched": {"relaxations by the learned potential": 132, "constitutions ranked by DFT": 2, "forms that DFT began to relax": 4}, "its_clusters_with_outer_waters": [{"hydrogen_bonds_given_to_the_outer_waters": 1, "hydrogen_bonds_taken_from_them": 3, "ωB97M-V_charge_on_them_e": -0.17, "ωB97M-V_chemical_potential_less_that_with_no_outer_waters_kJ_per_mol": 5.1}, {"hydrogen_bonds_given_to_the_outer_waters": 2, "hydrogen_bonds_taken_from_them": 3, "ωB97M-V_charge_on_them_e": -0.16, "ωB97M-V_chemical_potential_less_that_with_no_outer_waters_kJ_per_mol": 7.3}, {"hydrogen_bonds_given_to_the_outer_waters": 1, "hydrogen_bonds_taken_from_them": 2, "ωB97M-V_charge_on_them_e": -0.12, "ωB97M-V_chemical_potential_less_that_with_no_outer_waters_kJ_per_mol": 11.8}]}, {"species": "[Hg(C₂H₇NO)(H₂O)₃]²⁺", "spin": "singlet", "coordination_number": 5, "shape": "irregular, and nearest to trigonal bipyramidal", "bonds_to_the_centre": [{"donor": "amine N of C₂H₇NO", "B3LYP-D4_lengths_Å": [2.168], "ωB97M-V_bond_orders": [0.4]}, {"donor": "alcohol OH of C₂H₇NO", "B3LYP-D4_lengths_Å": [2.738], "ωB97M-V_bond_orders": [0.03]}, {"donor": "H₂O", "B3LYP-D4_lengths_Å": [2.309, 2.386, 2.45], "ωB97M-V_bond_orders": [0.16, 0.11, 0.09]}], "ωB97M-V_charges_e": {"Hg": 1.45, "C₂H₇NO": 0.32, "H₂O, on average": 0.07}, "the_ligands'_movable_protons_are_on": {"alcohol O, bound to the centre": 1}, "most_positive_proton": {"on": "O", "ωB97M-V_charge_e": 0.44, "B3LYP-D4_bond_length_Å": 0.973}, "ωB97M-V_levels_eV": {"highest filled": -10.865, "lowest empty": -0.336}, "ωB97M-V_dipole_D": 4.73, "ωB97M-V_SMD_solvation_energy_kJ_per_mol": -889.9, "CCSD_T1_diagnostic": 0.0122, "B3LYP-D4_zero_point_energy_kJ_per_mol": 456.0, "symmetry_number": 1, "searched": {"relaxations by the learned potential": 176, "constitutions ranked by DFT": 25, "forms that DFT began to relax": 9}, "other_forms": [{"form": "[Hg(C₂H₇NO)(H₂O)₄]²⁺", "spin": "singlet", "shape": "square pyramidal", "donors": {"amine N of C₂H₇NO": 1, "H₂O": 4}, "the_ligands'_movable_protons_are_on": {"alcohol O": 1}, "free_energy_above_it_with_no_outer_waters_kJ_per_mol": {"ωB97M-V": 11.9, "PBE0-D3(BJ)": 8.8, "r²SCAN-D4": 6.5, "LC-ωPBE-D3(BJ)": 14.8}}, {"form": "[Hg(C₂H₇NO)(H₂O)₂]²⁺", "spin": "singlet", "shape": "seesaw", "donors": {"amine N of C₂H₇NO": 1, "alcohol OH of C₂H₇NO": 1, "H₂O": 2}, "the_ligands'_movable_protons_are_on": {"alcohol O, bound to the centre": 1}, "free_energy_above_it_with_no_outer_waters_kJ_per_mol": {"ωB97M-V": 0.6, "PBE0-D3(BJ)": -3.2, "r²SCAN-D4": 0.9, "LC-ωPBE-D3(BJ)": -4.5}}], "B3LYP-D4_harmonic_wavenumbers_cm⁻¹": "63i 14 23 50 54 78 98 114 119 132 202 224 227 236 294 310 325 438 456 460 502 528 538 547 647 704 874 892 1017 1038 1080 1132 1178 1248 1292 1324 1393 1437 1450 1468 1566 1569 1574 1580 3041 3077 3099 3143 3462 3530 3713 3726 3739 3792 3801 3808 3814", "B3LYP-D4_atoms_Å": "Hg 0.000 0.000 0.000; N 1.540 1.027 -1.129; C 2.609 0.135 -1.648; C 2.045 -1.009 -2.467; O 1.236 -1.830 -1.618; H 1.080 1.525 -1.900; H 1.939 1.743 -0.515; H 3.172 -0.250 -0.785; H 3.291 0.728 -2.276; H 2.883 -1.591 -2.883; H 1.440 -0.619 -3.303; O -1.334 0.369 1.848; O 0.784 -1.951 1.259; O -2.019 -0.993 -0.795; H -2.192 -1.819 -0.312; H -0.995 -0.130 2.612; H 0.040 -2.478 1.594; H 1.148 -2.463 0.515; H 0.617 -2.345 -2.157; H -2.229 0.021 1.692; H -1.912 -1.262 -1.723", "forms_compared_with_outer_waters": {"about": "Each is from its own search, and as DFT left it. Their free energies are by ωB97M-V and the learned potential's vibrations, and are unsure by about 10 kJ/mol. ", "forms": [{"form": "[Hg(C₂H₇NO)(H₂O)₃]²⁺", "spin": "singlet", "shape": "square pyramidal", "donors": {"amine N of C₂H₇NO": 1, "alcohol OH of C₂H₇NO": 1, "H₂O": 3}, "the_ligands'_movable_protons_are_on": {"alcohol O, bound to the centre": 1}, "free_energy_kJ_per_mol": 0}, {"form": "[Hg(C₂H₇NO)(H₂O)₃]²⁺", "spin": "singlet", "shape": "seesaw", "donors": {"amine N of C₂H₇NO": 1, "H₂O": 3}, "the_ligands'_movable_protons_are_on": {"alcohol O": 1}, "free_energy_kJ_per_mol": 13}, {"form": "[Hg(C₂H₇NO)(H₂O)₄]²⁺", "spin": "singlet", "shape": "square pyramidal", "donors": {"amine N of C₂H₇NO": 1, "H₂O": 4}, "the_ligands'_movable_protons_are_on": {"alcohol O": 1}, "free_energy_kJ_per_mol": 22}]}, "its_clusters_with_outer_waters": [{"hydrogen_bonds_given_to_the_outer_waters": 9, "hydrogen_bonds_taken_from_them": 3, "ωB97M-V_charge_on_them_e": 0.48, "B3LYP-D4_bonds_to_the_centre_Å": {"amine N of C₂H₇NO": [2.138], "alcohol OH of C₂H₇NO": [2.788], "H₂O": [2.165, 2.545, 2.559]}, "ωB97M-V_chemical_potential_less_that_with_no_outer_waters_kJ_per_mol": -27.9}], "the_first_cluster's_B3LYP-D4_atoms_Å": "Hg 0.000 0.000 0.000; N 0.735 1.268 -1.557; C 1.724 0.614 -2.443; C 1.184 -0.649 -3.092; O 0.843 -1.621 -2.106; H -0.080 1.612 -2.094; H 1.167 2.085 -1.083; H 2.620 0.386 -1.847; H 2.011 1.321 -3.238; H 1.958 -1.045 -3.772; H 0.293 -0.408 -3.694; O -1.208 1.641 1.547; O 0.215 -1.424 1.617; O -2.360 -0.769 -0.562; H -2.331 -1.738 -0.410; H -1.874 1.162 2.095; H -0.682 -1.681 2.011; H 0.539 -2.253 1.157; H 0.047 -2.121 -2.425; H -1.740 2.172 0.908; H -2.469 -0.662 -1.539; O 2.035 3.407 -0.121; H 1.730 3.237 0.805; H 1.700 4.289 -0.339; O -1.757 2.150 -2.790; H -1.846 2.868 -3.434; H -2.198 2.467 -1.962; O -2.841 2.803 -0.362; H -3.211 3.688 -0.224; H -3.571 2.167 -0.158; O -1.386 -2.878 -2.959; H -1.882 -2.059 -3.163; H -1.714 -3.159 -2.080; O -3.268 0.245 2.772; H -3.719 0.512 3.587; H -3.892 0.435 2.030; O 1.149 2.719 2.381; H 1.009 3.445 3.007; H 0.248 2.368 2.179; O 0.839 -3.457 0.055; H 1.142 -2.956 -0.728; H 1.506 -4.166 0.230; O -4.425 0.701 0.358; H -3.764 0.059 -0.014; H -5.292 0.430 0.023; O -2.103 -2.225 2.507; H -2.365 -2.656 1.672; H -2.643 -1.402 2.585; O -2.650 -0.364 -3.253; H -3.582 -0.327 -3.514; H -2.347 0.579 -3.202; O -1.922 -3.484 -0.177; H -0.956 -3.639 -0.051; H -2.354 -4.349 -0.108; O 2.608 -5.449 0.648; H 3.486 -5.122 0.903; H 2.781 -6.063 -0.083"}], "run_times": ["a search by a learned potential (OrbMol-v2, with a cheap continuum), with single points by B3LYP-D4 in C-PCM water in PySCF, 3 runs (3 to 19 atoms): 18 to 191 s each on 8 vCPUs (AMD EPYC).", "relaxation of the likeliest forms by B3LYP-D4 in C-PCM water, in PySCF, 5 runs (18 to 27 atoms): 217 to 705 s each on 8 vCPUs (AMD EPYC, Intel Xeon).", "a search by a learned potential (OrbMol-v2, with a cheap continuum), with single points and forces by B3LYP-D4 in C-PCM water in PySCF, 2 runs (22 to 27 atoms): 355 to 703 s each on 8 vCPUs (AMD EPYC).", "relaxation of the likeliest forms by B3LYP-D4 in C-PCM water, in PySCF, 2 runs (3 to 11 atoms): 17 to 141 s each on 4 vCPUs (AMD EPYC, Intel Xeon).", "vibrations by B3LYP-D4 in C-PCM water, in PySCF, 2 runs (3 to 11 atoms): 5 to 93 s each on 4 vCPUs (AMD EPYC).", "def2-TZVPD single points in PySCF, in four functionals in SMD water, and in ωB97M-V also in C-PCM and a vacuum, 14 runs (3 to 27 atoms): 11 to 1,081 s each on 4 vCPUs (AMD EPYC, Intel Xeon).", "vibrations by B3LYP-D4 in C-PCM water, in PySCF, 7 runs (16 to 24 atoms): 173 to 521 s each on 16 vCPUs (AMD EPYC, Intel Xeon).", "a search of outer waters by a learned potential (OrbMol-v2, with a cheap continuum), 10 runs (47 to 63 atoms): 606 to 1,168 s each on 32 vCPUs (AMD EPYC, Intel Xeon).", "relaxation with outer waters by B3LYP-D4 in C-PCM water, in PySCF, 10 runs (47 to 63 atoms): 538 to 918 s each on 16 vCPUs (AMD EPYC, Intel Xeon).", "def2-TZVPD single points in PySCF, in three functionals in SMD water, 4 runs (58 to 63 atoms): 674 to 980 s each on 32 vCPUs (AMD EPYC).", "def2-TZVPD single points in PySCF, in three functionals in SMD water, 6 runs (47 to 57 atoms): 525 to 1,206 s each on 16 vCPUs (AMD EPYC, Intel Xeon).", "vibrations with outer waters by B3LYP-D4 in C-PCM water, in PySCF, 9 runs (47 to 57 atoms): 1,372 to 3,260 s each on 32 vCPUs (AMD EPYC, Intel Xeon).", "a search for forms with more bound waters by a learned potential (OrbMol-v2, with a cheap continuum), with single points by B3LYP-D4 in C-PCM water in PySCF (27 atoms): 106 s on 8 vCPUs (AMD EPYC)."]}